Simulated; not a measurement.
{"step": "CH3NH2* → CH3* + NH2*", "face": "η₂-CuAl(001)", "about": "Part of a network of reactions for the thermal atomic layer deposition of CuAl on itself. The slab was cut from the crystal at rev-vdW-DF2's lattice (a = 12.064, b = 4.085, c = 6.914 Å), and is 11.3 Å thick, with its lowest 70% of atoms held and Al and Cu outermost. That cell is monoclinic, with β = 124.9°. In rev-vdW-DF2 it had the lowest surface energy of 43 endings of 6 low-index faces that aren't polar, each in its smallest cell, at chemical potentials midway between those of the film's equilibria with its two neighbouring solids. In rev-vdW-DF2's tests of this slab with Cl, CO and an adatom, a finer k-mesh than the energies' moved an energy of adsorption by up to 0.02 eV (1.6%), a wider cell (where the site was the same) by 0.01 eV (1.1%), and more held layers by 0.05 eV (3.6%), where the percentages are of those energies' mean size. The film is taken to be this form of the crystal, though it may grow in another, or be amorphous.", "method": "Plane-wave PAW DFT in our DFT code. rev-vdW-DF2 made the structures and vibrations, from starts that learned potentials proposed, and r²SCAN+rVV10, optB88-vdW and RPBE are single points on those structures. optB88-vdW is close kin to rev-vdW-DF2, so their agreement shows little, and RPBE has no dispersion, so it binds large fragments too weakly. A star marks what is adsorbed. Each fragment is alone in its cell on a clean face, where a film that grows is crowded and rough. Energies are electronic, with no zero-point energy unless they say so. The slab is Al60Cu55, with its lowest 80 atoms held, in a cell of 1.23 nm² by 27.5 Å, with a dipole correction. Its k-mesh is 2×2 shifted for structures and 3×3 shifted for energies, which are extrapolated from a Gaussian smearing of 0.2 eV. Each energy had a search for lower electronic states. rev-vdW-DF2's also tested for a magnet, and the other methods have spin only where it found one. Wavenumbers are with the slab held still, so by the reduced mass the stretch of a bond to one of its atoms is too low, by up to about half where that atom is much the lighter. Reactants and products are each at their lowest found, and apart, from runs that aren't among those timed here. Free molecules and solids were relaxed in rev-vdW-DF2 too, in cells and meshes of their own, and each method has one cutoff for them and the slab. Atoms count as bonded within 1.22 times the sum of their covalent radii plus 0.1 Å, and hollows of different stacking aren't told apart.", "search": "The learned potential PET-MAD began 18 scans and 40 guesses with the bonds half made, and refined the lowest, which it also tried at 24 other places. Another learned potential climbed from 32 copies of the lowest tops. DFT tried 2 of the lowest paths, and a lower one may exist. Moves between sites and conformers are taken to be faster than the step. One calculator jumped between all these structures, which is the likely cause of any warning on its trajectory's energy.", "known_errors": ["Against 15 barriers of small molecules on Ru, Rh, Ir and NiAl, derived from measurements (three are those of functionals that match molecular beams, one of them RPBE), the mean absolute error was 0.41 eV (46% of the mean size) in rev-vdW-DF2, 0.50 (55%) in r²SCAN+rVV10, 0.35 (39%) in optB88-vdW and 0.16 (18%) in RPBE. On average rev-vdW-DF2 put the 7 from the gas 0.56 eV (77%) too low, the 5 splittings on the surface 0.29 eV (31%) too low and the 3 recombinations 0.28 eV (22%) too high. In rev-vdW-DF2, 29 differences between them of over 0.2 eV (0.87 on average) were 58% off, and 86% had the right sign. So rev-vdW-DF2 missed our pass mark (0.2 eV and 25%, with differences under 50% off and 85% right in sign). RPBE met it. Trends between faces are barely tested. No measured case had a halogen, a precursor or a large ligand, or was on Mo or a silicide.", "A random 162 steps were searched again on PET-MAD alone, about three times as hard and from another seed. In rev-vdW-DF2 its top was over 0.1 eV lower (about 14% of a typical barrier) in 24, and that much higher in 11. Only 10 of the lower ones were converged saddles that lead to the products, and those were at most 0.5 eV lower.", "As a test of the program alone, VASP made r²SCAN+rVV10 single points on the same structures for 1099 steps of smaller fragments without spin. Its barriers differed from our DFT code's by a mean 0.004 eV (0.6% of their mean size), and by at most 0.03."], "outcome": "The top is a saddle that was converged on DFT's forces, with a negative curvature along its mode. DFT relaxations from its two sides gave the structures before and after it. Those could stop at 0.05 eV/Å, so either may be a shelf and no true minimum.", "top_above_the_reactants_eV": {"rev-vdW-DF2": 1.87, "r²SCAN+rVV10": 2.05, "optB88-vdW": 1.81, "RPBE": 1.92, "range": "0.24 eV, 13% of their mean size (0.24 eV without RPBE)"}, "top_above_the_free_molecule_eV": {"rev-vdW-DF2": 0.52, "r²SCAN+rVV10": 0.59, "optB88-vdW": 0.43, "RPBE": 1.13, "range": "0.70 eV, 105% of their mean size (0.16 eV without RPBE)", "signs": "agree"}, "reaction_energy_eV": {"rev-vdW-DF2": -0.96, "r²SCAN+rVV10": -0.9, "optB88-vdW": -1.09, "RPBE": -0.95, "range": "0.19 eV, 19% of their mean size (0.19 eV without RPBE)", "signs": "agree"}, "rates": {"about": "By transition-state theory, at kT/h over the highest in free energy of the top and the two sides, with no tunnelling, diffusion or count of equivalent paths. Where two fragments meet, a constant is per site, and is to be multiplied by both coverages. The adsorbate's atoms vibrate harmonically on a rigid slab, with imaginary modes and those under 50 cm⁻¹ raised to that, which understates the entropy of what is loosely bound.", "°C": [200, 300, 400], "forward": {"rev-vdW-DF2_zero_point_change_to_the_top_eV": -0.18, "rev-vdW-DF2_prefactor_over_the_top_at_300_°C_per_s": "4.6e+12", "log10_rate_constant_per_s": {"rev-vdW-DF2": [-5.5, -2.2, 0.1], "r²SCAN+rVV10": [-7.4, -3.8, -1.3], "optB88-vdW": [-4.9, -1.7, 0.5], "RPBE": [-6.1, -2.7, -0.3], "range": [2.5, 2.1, 1.8], "range_without_RPBE": [2.5, 2.1, 1.8]}}, "backward": {"rev-vdW-DF2_zero_point_change_to_the_top_eV": -0.03, "rev-vdW-DF2_prefactor_over_the_top_at_300_°C_per_s": "5.0e+12", "log10_rate_constant_per_s": {"rev-vdW-DF2": [-17.1, -11.9, -8.2], "r²SCAN+rVV10": [-18.5, -13.0, -9.2], "optB88-vdW": [-18.0, -12.6, -8.8], "RPBE": [-17.7, -12.4, -8.6], "range": [1.4, 1.1, 1.0], "range_without_RPBE": [1.4, 1.1, 1.0]}}, "from_the_gas": {"about": "Of an ideal gas that is trapped at every collision, and then either leaves or takes this step, on 15 sites a nm².", "collisions_per_site_and_s_at_10_Pa": [14000.0, 13000.0, 12000.0], "log10_chance_per_collision": {"rev-vdW-DF2": [-8.5, -7.6, -6.8], "r²SCAN+rVV10": [-9.3, -8.2, -7.3], "optB88-vdW": [-7.6, -6.8, -6.1], "RPBE": [-15.1, -13.0, -11.4], "range": [7.5, 6.2, 5.3], "range_without_RPBE": [1.7, 1.4, 1.2]}}}, "in_rev-vdW-DF2": {"apart": {"CH3NH2*": "N to 1 Al", "CH3*": "C to 1 Al", "NH2*": "N to 2 Al"}, "along_the_path": {"before": {"eV_against_the_top_on_the_structures_mesh": -1.82, "parting_C1–N5_Å": 1.48, "bonded": "N to 1 Al"}, "top": {"eV_against_the_top_on_the_structures_mesh": 0.0, "parting_C1–N5_Å": 2.15, "bonded": "C to 1 Al; N to 1 Al"}, "after": {"eV_against_the_top_on_the_structures_mesh": -2.11, "parting_C1–N5_Å": 3.42, "bonded": "C to 1 Al; N to 1 Al"}}, "at_the_top": {"bonds_to_the_slab_Å": {"C1–Al(s)": [2.52], "N5–Al(s)": [1.91]}, "own_bonds_Å": {"C1–H2": 1.09, "C1–H3": 1.08, "C1–H4": 1.09, "N5–H6": 1.02, "N5–H7": 1.02}, "bader_charge_e": -0.62, "bader_charges_e": {"C1": -0.24, "H2": 0.05, "H3": 0.05, "H4": 0.04, "N5": -1.23, "H6": 0.35, "H7": 0.36}, "work_function_eV": {"clean": 4.09, "with_it": 3.65}, "largest_move_of_a_slab_atom_Å": 0.25, "wavenumbers_cm-1": "572i 99 124 149 190 262 442 471 662 685 694 758 858 1297 1373 1495 2953 3120 3162 3350 3454", "structure_Å": "C1 0.00 0.00 2.23; H2 0.46 0.02 3.22; H3 -0.40 0.93 1.84; H4 0.17 -0.89 1.62; N5 -2.05 -0.65 2.09; H6 -2.58 0.11 2.52; H7 -2.07 -1.45 2.74; Al(s) 1.06 0.60 0.02; Al(s) -2.34 -1.06 0.25"}}, "notes": ["No barrier was sought between the gas and its adsorbed state."], "run_times": ["a search for a fragment's poses with the learned potential PET-MAD (122 atoms): 249 s on 16 vCPUs (Intel Xeon).", "a search for a step's saddles with the learned potential PET-MAD (122 atoms): 2,102 s on 16 vCPUs (AMD EPYC).", "rev-vdW-DF2 search for a saddle and its ends in our DFT code, with the learned potential PET-MAD choosing the steps (122 atoms): 1,130 s on 16 vCPUs (Intel Xeon).", "rev-vdW-DF2 relaxation of a slab in our DFT code (115 atoms): 109 s on 16 vCPUs (Intel Xeon).", "rev-vdW-DF2 single point on a slab in our DFT code, with a search for lower electronic states, 3 runs (115 to 122 atoms): 61 to 1,025 s each on 16 vCPUs (AMD EPYC, Intel Xeon).", "r²SCAN+rVV10 single point on a slab in our DFT code, with a search for lower electronic states, 2 runs (115 to 122 atoms): 171 to 185 s each on 16 vCPUs (AMD EPYC).", "optB88-vdW single point on a slab in our DFT code, with a search for lower electronic states, 2 runs (115 to 122 atoms): 146 to 266 s each on 16 vCPUs (Intel Xeon).", "RPBE single point on a slab in our DFT code, with a search for lower electronic states, 2 runs (115 to 122 atoms): 43 to 173 s each on 16 vCPUs (AMD EPYC, Intel Xeon).", "searches for saddles and their ends with a learned potential, and not DFT (122 atoms): 29 s on one shared H100.", "rev-vdW-DF2 force constants of an adsorbate by finite differences in our DFT code, 2 runs (122 atoms): 458 to 545 s each on 16 vCPUs (AMD EPYC, Intel Xeon)."]}